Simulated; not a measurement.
{"formula": "Rb3Bi3ZrS8", "space_group": "R-3m", "property": "electric field gradients and quadrupole couplings", "method": {"name": "r²SCAN+rVV10", "program": "dft", "known_error": "In our tests on 74 crystals, 83 quadrupole couplings of various elements lay typically 10% from the measured ones, and within 25% four times in five, though small ones can be far off."}, "notes": ["The gradients are for atoms at rest. Vzz is the tensor's principal value of largest size. A coupling is the size of eQVzz/h, for the isotope's tabulated quadrupole moment Q (Stone, IAEA, INDC(NDS)-0833, 2021, and for Bi arXiv:2503.19488). A site's number counts its element's sites in the structure's order. The gradients are calculated with harder PAW data than usual, which can change the gradients at elements other than Bi by about a tenth.", "Spin–orbit coupling is left out, which can move the gradients at and beside Bi. In our tests it moved some heavy elements' by next to nothing, and Bi's in Bi₂Se₃ by over half.", "The remaining notes are on the crystal's structure and ground state.", "Without spin–orbit coupling, the gap in r²SCAN+rVV10 of a compound of Pb, Bi or Po can be far wider than the real one, as it is in PbTe and Bi₂Te₃.", "With spin–orbit coupling a gap in r²SCAN+rVV10 is usually too narrow, so it needn't be nearer the real one than the gap without."], "structure": {"cell": {"a": 8.047, "c": 23.349}, "sites": [["Rb", "9d", 0.5, 0, 0.5], ["Bi", "9e", 0.5, 0, 0], ["Zr", "3a", 0, 0, 0], ["S", "6c", 0, 0, 0.2653], ["S", "18h", 0.1547, 0.8453, 0.0628]], "relaxed_in": "r²SCAN+rVV10", "starting_structure": "a calculated one from the Alexandria database"}, "values": {"sites": {"Rb": {"Vzz_1e21_V_per_m2": -6.18, "asymmetry": 0.25, "isotope": "87Rb", "quadrupole_coupling_size_MHz": 20.0, "highest_NQR_line_MHz": 10.1}, "Bi": {"Vzz_1e21_V_per_m2": -4.62, "asymmetry": 0.7, "Vzz_axis": "at 41° to its shortest bond (to S)", "isotope": "209Bi", "quadrupole_coupling_size_MHz": 47.1, "highest_NQR_line_MHz": 7.53}, "Zr": {"Vzz_1e21_V_per_m2": 2.31, "asymmetry": 0.0, "isotope": "91Zr", "quadrupole_coupling_size_MHz": 9.82, "highest_NQR_line_MHz": 2.95}, "S1": {"Vzz_1e21_V_per_m2": -0.23, "asymmetry": 0.0, "isotope": "33S", "quadrupole_coupling_size_MHz": 0.385, "highest_NQR_line_MHz": 0.192}, "S2": {"Vzz_1e21_V_per_m2": -5.05, "asymmetry": 0.07, "isotope": "33S", "quadrupole_coupling_size_MHz": 8.48, "highest_NQR_line_MHz": 4.24}}}, "ground_state": {"method": "r²SCAN+rVV10", "program": "dft", "energy_above_hull_meV_per_atom": 4, "magnetic_order": "none"}, "notes_on_the_results": {"notes": ["By Löwdin's projections, Bi's p orbital along the axis of Vzz holds 0.71 electrons, and the two across it 0.70 each on average. These counts move charge from anions to cations, so they compare only between sites with like neighbours, and to about 0.03 electron. In our tests an imbalance of under 0.2 electron followed the gradient poorly."]}, "run_times": {"this_property": ["r²SCAN+rVV10 single point with electric field gradients (15 atoms, 108 k-points, 800 eV cutoff): 97 s on 4 vCPUs (Intel Xeon).", "r²SCAN+rVV10 single point (15 atoms, 108 k-points): 31 s on 4 vCPUs (AMD EPYC).", "Together these used 8.5 vCPU-minutes."]}}